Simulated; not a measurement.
{"formula": "EuSe", "space_group": "Fm-3m", "property": "Bader charges", "method": {"name": "r²SCAN+rVV10, with Bader's analysis of the density", "program": "our DFT code", "known_error": "In our tests on over 100 crystals, our DFT code's and VASP's mean charges of an element differed by 0.01 e in the median, and by about 0.3 e at most, in perchlorates, where our DFT code's match a calculation with all the electrons."}, "notes": ["A Bader charge is not an oxidation state: in a salt it's usually smaller, and in an alloy it also counts how the atoms share the space.", "Our own script averages the atoms' charges, and gives any maximum of the density on a bond between two like atoms of a non-metal or metalloid to those atoms.", "Electrons between the atoms, as in an electride, count as an atom's unless the density has a maximum there.", "The remaining notes are on the crystal's structure and ground state.", "r²SCAN can make the volume of a compound of divalent Eu 5% too small."], "caution": "The crystal's structure or ground state is in some doubt; see the notes after the results.", "structure": {"cell": {"a": 6.078}, "sites": [["Eu", "4a", 0, 0, 0], ["Se", "4b", 0.5, 0.5, 0.5]], "relaxed_in": "r²SCAN+rVV10", "starting_structure": "a measured one from the Crystallography Open Database"}, "values": {"mean_charges_e": {"Eu": 1.44, "Se": -1.44}, "mean_basin_volumes_Å3": {"Eu": 20.5, "Se": 35.6}}, "ground_state": {"method": "r²SCAN+rVV10", "program": "our DFT code", "energy_above_hull_meV_per_atom": 0, "magnetic_order": "ferromagnetic"}, "notes_on_the_results": {"notes": ["The remaining notes are on the crystal's structure and ground state.", "Its volume ends 5% smaller than in the measured structure from which it began, which is beyond the usual error.", "r²SCAN puts europium's filled 4f states too high, which often closes a gap, and then makes its magnetic order unreliable. In that functional the crystal's electrons nearly fill whole bands, so the real one may well be a semiconductor.", "r²SCAN+rVV10 can choose the wrong magnetic order in a metal."]}, "run_times": {"this_property": ["Our DFT code, r²SCAN+rVV10 single point with Bader charges (2 atoms, 16×16×16 k-mesh, spin-polarised): 30 s on 4 vCPUs (AMD EPYC)."]}}